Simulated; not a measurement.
{"material": "amorphous SiO₂/largely crystalline HfO₂ with an oxide layer of 50% Ge and 50% Ti", "family": "dipole layers between amorphous silica and largely crystalline hafnia", "design": {"dopant": "Ge", "codopant": "Ti", "share": 50}, "added_cations_1e14_per_cm2": {"Ge": 3.63, "Ti": 3.63}, "method": "Learned potentials made this structure. NEP89 quenched the two films, and PET-MAD relaxed them, and then, with every mass set to 25 u, melted the middle of the stack at 5000 K, held it at 3200 K for 4.5 ps, cooled it to 1400 K in 9 ps and then to 100 K, and relaxed it. r²SCAN at 500 eV (PAW, Γ point, dipole correction) then relaxed it for up to 12 steps, towards 0.12 eV/Å. Atoms tagged 0 stayed where the potentials put them, and those tagged 2 moved as one body. The undoped stacks' and crystalline oxides' values were calculated beforehand in the DFT code, with the same PAW files. A threshold shift is the vacuum step of a blank, which is the same stack with a layer of HfO₂, less this stack's.", "check_against_measurements": "This method missed its check: for six elements, differences between mean shifts were 0.32 V off, where 0.25 was allowed and predicting no change gives 0.44. That supports a large change's direction, and not its size. The other quantities are unchecked. No measured shift was compared for Ge. Measured with Ti alone, in other stacks: about +0.25 V for 1 nm of its oxide (Maeng et al., Applied Physics Letters 96, 082905, 2010).", "limits": "There is no silicon channel, gate metal or fixed charge, and the layer was put at the interface by hand. The potentials have no explicit long-range electrostatics. PET-MAD's energies favour large dipoles more than r²SCAN's do, so it probably exaggerates differences between layers. The slab's free faces can set its gap. The melt's height is fixed by an assumed volume for each oxide, which the added thickness mostly repeats.", "note": "This is one small glass. Its step scatters from glass to glass by 0.6 to 1.2 V, depending on the layer, so only the mean of many is a prediction. A state's shares are as the DFT code divides it among the atoms, and another division would give other shares.", "zero_of_the_shifts": "The blank only adds HfO₂ to HfO₂, which should shift nothing, yet its vacuum step lies 0.26 ± 0.05 V from that of the stack with no layer, for an unknown cause. So the zero of these shifts is unsure by about that much, and those from the blank were mostly more negative than the measured ones. This layer's mean shift is negative from the blank and positive from the stack with no layer, so the calculation doesn't show which way it moves a threshold.", "threshold_shift_of_all_cells_V": {"mean": -0.12, "standard_error": 0.07, "cells": 124, "mean_from_the_stack_with_no_layer": 0.134}, "r2SCAN": {"vacuum_step_hafnia_less_silica_eV": -1.669, "slab_gap_eV": 3.349, "highest_filled_state_shares": {"O": 0.94, "Si": 0.0, "Hf": 0.02, "Ti": 0.03, "Ge": 0.0}, "lowest_empty_state_shares": {"O": 0.27, "Si": 0.0, "Hf": 0.15, "Ti": 0.58, "Ge": 0.0}, "threshold_shift_V": -0.226, "largest_force_left_eV_per_angstrom": 0.079, "dopants": {"Ge": {"effective_coordination_number": 4.11, "oxygen_bond_angstrom": 1.769, "share_of_its_oxygens_on_Si": 0.13, "share_of_its_oxygens_on_Hf": 0.67}, "Ti": {"effective_coordination_number": 4.69, "oxygen_bond_angstrom": 1.881, "share_of_its_oxygens_on_Si": 0.19, "share_of_its_oxygens_on_Hf": 0.62}}, "Si_O_Si_bridges": 43, "oxygens_on_one_Si": 10, "O_O_bonds": 0}, "structure_from_the_learned_potentials": {"cell_angstrom": [10.5, 10.5, 29.0], "elements": "O O O O Si Si O Si Si Si Si O O Si O O O O Si O O O Si O O O Si Si O Si Si Si Si O O O O Si O O O Si O Si O O O O Si O O O O O O Si Si O Si O O O O O Si O O O O Si O O Hf O O O O O O O O O O O O O O Hf O Hf O Hf O O Hf O O O O O Hf Hf O Hf O O O O O Hf O Hf Hf Hf O Hf O Hf O Hf O O O O O O Hf Hf Hf O Hf O O O Hf Hf Hf O O O O Hf Hf O Ti Ti O O O O Ge O O Ti O O Ti Ge O O Ge O O O O O O Ge", "tags": "111001101011111101001001001001000101011101111011100000110100111010100101112111121122211222112212121121212222222112221212121211122212112121121112111111111111111111111111", "positions_angstrom": [[2.142, 3.299, 10.642], [10.403, 8.081, 14.1], [3.524, 7.424, 14.939], [1.158, 9.436, 7.275], [10.282, 9.322, 8.081], [6.729, 8.36, 12.574], [4.381, 9.792, 15.485], [3.871, 9.848, 6.589], [2.804, 4.709, 10.185], [7.702, 5.45, 6.541], [3.127, 0.625, 9.15], [1.666, 8.294, 11.733], [2.208, 5.895, 11.058], [9.452, 6.953, 13.432], [4.021, 8.191, 10.616], [8.778, 2.64, 12.769], [6.388, 6.367, 6.342], [0.059, 1.569, 10.644], [8.786, 3.986, 8.934], [4.925, 8.612, 6.419], [10.408, 3.828, 9.328], [4.45, 1.598, 8.911], [5.206, 7.167, 7.102], [8.341, 0.188, 10.225], [5.641, 7.363, 8.667], [8.546, 9.056, 5.501], [4.27, 8.697, 14.263], [4.771, 2.083, 7.398], [7.656, 3.997, 5.806], [0.939, 2.604, 9.768], [1.164, 9.407, 5.663], [3.706, 4.853, 7.998], [9.131, 0.048, 5.904], [4.367, 4.73, 9.567], [3.899, 6.18, 7.062], [8.033, 3.77, 10.365], [9.299, 10.493, 7.534], [7.541, 3.038, 11.746], [5.944, 9.836, 9.801], [5.692, 8.084, 13.78], [9.624, 7.906, 7.621], [9.872, 0.102, 10.733], [10.142, 6.556, 11.984], [6.86, 0.231, 10.841], [2.895, 0.027, 10.656], [0.422, 7.996, 5.255], [1.812, 1.569, 8.776], [6.451, 7.581, 11.175], [5.521, 8.252, 10.007], [3.931, 3.467, 7.166], [6.352, 2.299, 7.265], [4.395, 0.877, 6.354], [0.125, 0.099, 5.198], [2.744, 9.601, 5.404], [7.84, 6.279, 17.147], [3.732, 9.601, 16.957], [9.46, 7.758, 5.985], [9.888, 10.203, 12.284], [7.792, 2.586, 6.612], [8.871, 6.288, 5.765], [6.554, 4.037, 12.607], [6.603, 1.781, 11.239], [8.188, 7.978, 13.127], [8.246, 1.367, 5.622], [3.03, 9.125, 11.484], [8.867, 2.793, 7.823], [1.238, 3.101, 13.285], [2.251, 5.004, 8.696], [7.91, 5.144, 8.146], [1.263, 6.754, 12.029], [3.472, 9.816, 8.177], [0.038, 9.542, 9.664], [3.942, 6.044, 16.257], [1.913, 7.816, 19.238], [1.535, 9.519, 23.8], [2.586, 5.712, 17.675], [2.544, 4.566, 15.42], [1.354, 3.975, 19.074], [7.965, 5.391, 19.782], [6.778, 6.021, 23.802], [3.042, 9.788, 20.153], [7.768, 0.015, 14.425], [1.85, 7.769, 21.983], [9.593, 9.524, 23.75], [9.59, 6.028, 23.757], [1.154, 1.69, 17.374], [9.494, 3.594, 17.876], [5.63, 0.771, 23.371], [4.38, 4.278, 21.79], [8.222, 6.024, 22.28], [5.291, 4.897, 15.234], [3.978, 7.9, 19.632], [4.38, 0.771, 21.784], [7.106, 4.273, 21.987], [9.826, 4.321, 19.693], [7.105, 0.772, 21.986], [3.51, 5.969, 20.163], [4.336, 6.031, 23.748], [10.409, 6.334, 19.546], [0.417, 10.354, 19.163], [5.634, 4.273, 23.374], [5.081, 0.945, 19.787], [7.104, 7.773, 21.989], [3.689, 4.172, 19.207], [1.853, 0.771, 21.982], [9.632, 0.773, 21.796], [9.592, 2.522, 23.751], [6.779, 9.523, 23.802], [1.851, 4.275, 21.977], [2.968, 9.52, 22.266], [4.337, 9.524, 23.739], [2.16, 0.752, 18.889], [0.077, 10.278, 16.917], [0.388, 0.771, 23.377], [9.631, 4.275, 21.797], [5.63, 7.772, 23.375], [5.076, 2.435, 14.652], [0.388, 4.272, 23.378], [7.269, 3.677, 16.78], [0.385, 7.77, 23.381], [5.444, 9.438, 19.99], [1.534, 6.018, 23.801], [8.446, 9.02, 19.981], [1.535, 2.525, 23.794], [0.192, 5.526, 16.773], [3.197, 2.232, 20.011], [7.797, 2.259, 18.292], [2.971, 6.023, 22.269], [8.22, 9.523, 22.278], [4.337, 2.524, 23.738], [1.3, 3.702, 17.024], [6.779, 2.522, 23.798], [10.407, 8.248, 17.814], [10.183, 3.31, 15.405], [8.222, 2.522, 22.277], [10.431, 8.494, 19.843], [2.969, 2.524, 22.264], [6.987, 0.594, 19.231], [8.558, 2.711, 20.121], [9.633, 7.77, 21.796], [6.152, 7.382, 19.249], [8.848, 4.889, 16.148], [5.365, 3.016, 16.556], [4.38, 7.771, 21.786], [0.945, 6.699, 18.057], [10.226, 2.32, 13.92], [2.123, 9.819, 17.062], [1.612, 6.078, 13.474], [3.587, 9.415, 12.987], [8.944, 5.728, 14.334], [5.222, 3.882, 13.71], [6.672, 9.926, 12.224], [5.59, 2.796, 18.944], [9.437, 9.709, 14.047], [0.043, 0.63, 14.785], [5.237, 5.237, 17.957], [7.569, 10.424, 16.217], [2.243, 4.475, 13.692], [3.436, 3.261, 17.391], [6.864, 9.116, 17.324], [6.938, 9.157, 19.064], [6.415, 1.326, 16.755], [3.777, 4.344, 12.826], [9.18, 9.298, 15.94], [4.106, 0.36, 18.008], [4.104, 8.103, 17.53], [8.898, 0.882, 17.296], [6.856, 5.961, 18.529]]}, "structure_after_r2SCAN": {"cell_angstrom": [10.5, 10.5, 29.0], "elements": "O O O O Si Si O Si Si Si Si O O Si O O O O Si O O O Si O O O Si Si O Si Si Si Si O O O O Si O O O Si O Si O O O O Si O O O O O O Si Si O Si O O O O O Si O O O O Si O O Hf O O O O O O O O O O O O O O Hf O Hf O Hf O O Hf O O O O O Hf Hf O Hf O O O O O Hf O Hf Hf Hf O Hf O Hf O Hf O O O O O O Hf Hf Hf O Hf O O O Hf Hf Hf O O O O Hf Hf O Ti Ti O O O O Ge O O Ti O O Ti Ge O O Ge O O O O O O Ge", "tags": "111001101011111101001001001001000101011101111011100000110100111010100101112111121122211222112212121121212222222112221212121211122212112121121112111111111111111111111111", "positions_angstrom": [[2.15, 3.321, 10.638], [10.49, 8.069, 14.034], [3.602, 7.478, 14.906], [1.158, 9.436, 7.275], [10.282, 9.322, 8.081], [6.81, 8.361, 12.528], [4.553, 9.84, 15.397], [3.871, 9.848, 6.589], [2.841, 4.709, 10.173], [7.702, 5.45, 6.541], [3.127, 0.635, 9.136], [1.726, 8.315, 11.719], [2.329, 5.933, 11.043], [9.532, 6.96, 13.349], [4.081, 8.22, 10.618], [8.851, 2.634, 12.741], [6.388, 6.367, 6.342], [0.092, 1.588, 10.621], [8.786, 3.986, 8.934], [4.925, 8.612, 6.419], [10.417, 3.842, 9.308], [4.45, 1.598, 8.911], [5.206, 7.167, 7.102], [8.382, 0.214, 10.222], [5.641, 7.363, 8.667], [8.546, 9.056, 5.501], [4.369, 8.728, 14.205], [4.771, 2.083, 7.398], [7.656, 3.997, 5.806], [0.956, 2.63, 9.742], [1.164, 9.407, 5.663], [3.706, 4.853, 7.998], [9.131, 0.048, 5.904], [4.387, 4.716, 9.545], [3.899, 6.18, 7.062], [8.062, 3.768, 10.364], [9.299, 10.493, 7.534], [7.602, 3.032, 11.742], [5.986, 9.857, 9.788], [5.763, 8.061, 13.715], [9.624, 7.906, 7.621], [9.917, 0.122, 10.706], [10.22, 6.57, 11.902], [6.902, 0.247, 10.831], [2.91, 0.049, 10.643], [0.422, 7.996, 5.255], [1.826, 1.591, 8.753], [6.532, 7.598, 11.125], [5.566, 8.272, 9.99], [3.931, 3.467, 7.166], [6.352, 2.299, 7.265], [4.395, 0.877, 6.354], [0.125, 0.099, 5.198], [2.744, 9.601, 5.404], [8.031, 6.358, 17.044], [3.926, 9.676, 16.876], [9.46, 7.758, 5.985], [9.977, 10.208, 12.248], [7.792, 2.586, 6.612], [8.871, 6.288, 5.765], [6.648, 4.055, 12.593], [6.643, 1.791, 11.248], [8.269, 7.982, 13.077], [8.246, 1.367, 5.622], [3.08, 9.155, 11.466], [8.867, 2.793, 7.823], [1.348, 3.115, 13.23], [2.251, 5.004, 8.696], [7.91, 5.144, 8.146], [1.339, 6.77, 11.986], [3.472, 9.816, 8.177], [0.062, 9.544, 9.656], [4.118, 6.098, 16.184], [2.138, 7.909, 19.148], [1.819, 9.618, 23.722], [2.786, 5.774, 17.612], [2.69, 4.603, 15.352], [1.573, 4.018, 19.004], [8.2, 5.472, 19.671], [7.061, 6.12, 23.724], [3.297, 9.894, 20.06], [7.904, 0.026, 14.375], [2.133, 7.868, 21.905], [9.876, 9.623, 23.672], [9.873, 6.127, 23.679], [1.367, 1.754, 17.275], [9.696, 3.666, 17.808], [5.914, 0.87, 23.293], [4.663, 4.377, 21.712], [8.505, 6.124, 22.203], [5.433, 4.939, 15.156], [4.216, 7.982, 19.546], [4.663, 0.87, 21.707], [7.389, 4.372, 21.909], [10.054, 4.405, 19.609], [7.388, 0.872, 21.908], [3.737, 6.062, 20.088], [4.619, 6.13, 23.67], [10.656, 6.407, 19.466], [0.647, 10.439, 19.085], [5.917, 4.372, 23.296], [5.295, 1.013, 19.696], [7.387, 7.872, 21.911], [3.888, 4.261, 19.13], [2.136, 0.87, 21.905], [9.916, 0.872, 21.718], [9.875, 2.622, 23.674], [7.062, 9.622, 23.725], [2.134, 4.374, 21.899], [3.251, 9.62, 22.189], [4.62, 9.623, 23.662], [2.374, 0.856, 18.802], [0.275, 10.362, 16.836], [0.671, 0.87, 23.3], [9.915, 4.374, 21.72], [5.913, 7.871, 23.297], [5.158, 2.463, 14.62], [0.671, 4.371, 23.3], [7.466, 3.735, 16.692], [0.669, 7.869, 23.303], [5.675, 9.52, 19.918], [1.818, 6.117, 23.723], [8.693, 9.093, 19.902], [1.818, 2.624, 23.716], [0.384, 5.582, 16.716], [3.434, 2.314, 19.944], [8.012, 2.336, 18.229], [3.254, 6.122, 22.191], [8.503, 9.622, 22.201], [4.621, 2.622, 23.661], [1.489, 3.762, 16.945], [7.062, 2.621, 23.72], [10.612, 8.325, 17.742], [10.336, 3.349, 15.346], [8.506, 2.621, 22.199], [10.694, 8.572, 19.764], [3.252, 2.623, 22.187], [7.212, 0.659, 19.157], [8.794, 2.796, 20.054], [9.916, 7.869, 21.719], [6.368, 7.452, 19.179], [9.025, 4.941, 16.077], [5.557, 3.058, 16.499], [4.663, 7.87, 21.709], [1.16, 6.786, 17.956], [10.334, 2.346, 13.871], [2.32, 9.893, 16.971], [1.664, 6.082, 13.433], [3.658, 9.456, 12.957], [9.056, 5.724, 14.247], [5.303, 3.9, 13.666], [6.734, 9.93, 12.21], [5.821, 2.861, 18.854], [9.564, 9.718, 14.0], [0.192, 0.669, 14.714], [5.443, 5.309, 17.876], [7.761, 10.474, 16.173], [2.333, 4.497, 13.638], [3.638, 3.341, 17.33], [7.057, 9.164, 17.265], [7.173, 9.232, 19.006], [6.624, 1.388, 16.687], [3.866, 4.362, 12.774], [9.37, 9.356, 15.892], [4.316, 0.44, 17.906], [4.316, 8.19, 17.46], [9.102, 0.956, 17.225], [7.064, 6.039, 18.435]]}, "run_times": ["melt and quench of 2 cells with the learned potential PET-MAD, 64 runs (168 atoms): 2,103 to 5,665 s each on 4 vCPUs (AMD EPYC, Intel Xeon).", "r²SCAN relaxation, 126 runs (168 atoms): 106 to 608 s each on 16 vCPUs (AMD EPYC, Intel Xeon).", "HSE06 single point, 4 runs (168 atoms): 455 to 755 s each on 16 vCPUs (AMD EPYC)."]}